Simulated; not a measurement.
{"molecule": "GeCl2(NHMe2)", "what": "The cross section and rate for the ionisation of dichloro(dimethylamine)germanium by electrons, with its polarisability, in the gas", "formula": "C2H7Cl2GeN", "ligands": {"NHMe2": "dimethylamine"}, "about": "Each species is calculated as one molecule in vacuum, in its lowest form found. Molecules are chosen to fill series, and some have never been made.", "series": ["The ions of MCl2(NHMe2), in the gas", "The ions of GeCl2L (L neutral), in the gas"], "method": {"structure": "The lowest form found of the neutral, a singlet, from starts that the learned potential OrbMol-v2 proposed. It was relaxed in ωB97X-D3(BJ), in PySCF.", "cross_section": "The binary-encounter-Bethe (BEB) model of Kim and Rudd (Phys. Rev. A 50, 3954), a formula with no fitted constant, on the binding and kinetic energies of Hartree–Fock orbitals from PySCF 2.15.1. Those are in def2-TZVP. The level with the largest share (94%) of the orbital that ωB97X-D3(BJ)'s ion lacks is moved to ωB97M-V's vertical ionisation energy, as is any that lies above that, and the others keep Hartree–Fock's energies, which are often too deep. The rates depend strongly on those levels, so they're rougher than the peak. It's the total over all the ions that a collision gives, but leaves out excitation followed by autoionisation. Orbitals of like energies are listed together. Atoms beyond Ne have that basis uncontracted, and SBKJC core potentials, after Huo and Kim (Chem. Phys. Lett. 319, 576). Ionisation from those cores is left out.", "on_G₀W₀'s_levels": "The same sum, on ωB97X-D3(BJ)'s orbitals in that basis, with their binding energies from PySCF's G₀W₀ (density-fitted, by analytic continuation), and with no level moved. Each estimates a band of the photoelectron spectrum, without spin–orbit coupling, though beyond about 20 eV a real band often breaks up into satellites. Levels that DFT puts deeper than 40 eV only keep DFT's energies, and are marked so. A level's make-up is Löwdin's, in the free atoms' orbitals.", "dipole_and_polarisability": "ωB97M-V without its VV10 term, in PySCF, with all electrons in x2c-TZVPPall and diffuse functions. The polarisability is the electronic part alone, from the dipole in small static fields."}, "checks_against_measurements": ["On 13 measured peak cross sections of main-group molecules (etchants, CO2 and halides of Si, Ga, Ge and Sn), BEB on Hartree–Fock's levels is off by a mean of 1.54 Å² (20.6%), and it misses the limits that were set beforehand (20% in values, 50% in their differences, and 85% of those with the right sign). Its mean signed error is -9.8%, and its largest is 3.71 Å². Its differences between related molecules are 38% off, and 10 of the 11 that are clearly not zero have the right sign. On those 13, BEB on G₀W₀'s levels is off by 22.7%, and misses the limits too. On 7 more (alcohols, oxides of nitrogen and C2H2), which are too few to judge, the two are off by 12.5% and 20.6%, or 16.1% and 19.5% with a rough value for SiMe4.", "The rates, and the cross sections away from the peak, aren't checked.", "On 240 measured photoelectron bands up to 20 eV, of 50 small closed-shell molecules with no metal (matched in order), G₀W₀ is off by a mean of 0.24 eV (1.6%) and at most 1.0 eV, which passes the limit of 3% that was set beforehand. On 58 measured first bands of closed shells, many with heavy atoms, G₀W₀ is off by a mean of 0.15 eV (1.3%) and at most 0.5 eV, which passes the limit of 3% that was set beforehand. Radicals' aren't checked.", "On 16 measured polarisabilities (of hydrides, halides, three metallocenes and OsO4), ωB97M-V is off by a mean of 0.31 Å³ (3.6%), which passes the limit of 6% that was set beforehand, as do its trends. It had no case like this one, so this counts as unchecked."], "vertical_ionisation_energy_eV": {"ωB97M-V": 8.99, "PBE0-D3(BJ)": 8.83, "r²SCAN-D4": 8.77, "B2GP-PLYP-D3(BJ)": 8.94, "CCSD(T)": 9.06}, "Hartree–Fock_orbitals_[binding_eV,kinetic_eV,electrons]": [[9.3, 19.8, 2, "moved to the ionisation energy"], [11.2, 24.4, 2], [11.7, 23.3, 2], [11.8, 26.7, 2], [12.5, 20.5, 2], [13.1, 21.7, 2], [13.2, 31.7, 2], [15.4, 32.4, 4], [16.1, 27.6, 2], [16.9, 19.9, 2], [17.8, 35.0, 2], [19.2, 27.9, 2], [20.1, 28.8, 2], [25.0, 37.5, 2], [27.2, 36.7, 2], [28.2, 15.3, 2], [28.8, 13.5, 2], [34.9, 46.9, 2], [307.3, 435.9, 4], [425.7, 601.9, 2]], "BEB_cross_section_Å²": {"10 eV": 0.227, "12 eV": 0.815, "15 eV": 2.86, "20 eV": 6.73, "30 eV": 12.3, "50 eV": 16.7, "70 eV": 17.4, "100 eV": 16.7, "200 eV": 13.0, "500 eV": 7.46, "1000 eV": 4.48}, "its_peak": {"eV": 70, "Å²": 17.4}, "BEB_rate_coefficient_for_Maxwellian_electrons_m³_per_s": {"kT = 2 eV": {"value": 5.1e-16, "with_the_methods'_highest_and_lowest_ionisation_energies": [4.9e-16, 5.6e-16]}, "kT = 3 eV": {"value": 3.9e-15, "with_the_methods'_highest_and_lowest_ionisation_energies": [3.9e-15, 4.1e-15]}, "kT = 5 eV": {"value": 2.5e-14, "with_the_methods'_highest_and_lowest_ionisation_energies": [2.4e-14, 2.5e-14]}, "kT = 10 eV": {"value": 1.2e-13, "with_the_methods'_highest_and_lowest_ionisation_energies": [1.2e-13, 1.3e-13]}}, "on_G₀W₀'s_levels": {"G₀W₀_levels_[binding_eV,kinetic_eV,electrons,make-up]": [[9.1, 21.5, 2, "39% Cl 3p, 27% Ge 4s"], [10.5, 24.6, 2, "99% Cl 3p"], [10.9, 23.6, 2, "98% Cl 3p"], [11.0, 27.6, 2, "82% Cl 3p"], [11.7, 20.3, 2, "84% Cl 3p"], [12.3, 21.8, 2, "81% Cl 3p"], [12.3, 31.6, 2, "30% N 2p, 29% Cl 3p"], [14.6, 32.8, 4, "48% C 2p, 34% H 1s"], [15.3, 28.2, 2, "60% C 2p, 37% H 1s"], [15.8, 20.7, 2, "26% C 2p, 26% Ge 4s"], [16.6, 36.1, 2, "45% C 2p, 31% N 2p"], [17.7, 28.4, 2, "29% C 2p, 27% N 2p"], [18.3, 27.9, 2, "38% N 2p, 27% C 2p"], [22.5, 38.3, 2, "35% H 1s, 28% C 2s"], [23.7, 16.5, 2, "81% Cl 3s"], [24.1, 36.8, 2, "44% C 2s, 27% H 1s"], [24.2, 13.4, 2, "80% Cl 3s"], [30.1, 47.6, 2, "48% N 2s"], [281.2, 435.5, 4, "99% C 1s", "DFT's"], [394.4, 601.4, 2, "100% N 1s", "DFT's"]], "BEB_cross_section_Å²": {"10 eV": 0.188, "12 eV": 1.11, "15 eV": 3.65, "20 eV": 8.13, "30 eV": 14.3, "50 eV": 18.9, "70 eV": 19.5, "100 eV": 18.6, "200 eV": 14.3, "500 eV": 8.15, "1000 eV": 4.88}, "its_peak": {"eV": 67, "Å²": 19.6}, "BEB_rate_coefficient_for_Maxwellian_electrons_m³_per_s": {"kT = 2 eV": 6.2e-16, "kT = 3 eV": 4.8e-15, "kT = 5 eV": 3e-14, "kT = 10 eV": 1.5e-13}, "agreement": "Its first level, at 9.10 eV, is 1% above ωB97M-V's vertical ionisation energy. Its peak is 12% above that on Hartree–Fock's levels, and its rate at kT = 3 eV is 23% above theirs."}, "in_ωB97M-V": {"dipole_moment_D": 6.06, "mean_polarisability_Å³": 14.7}, "atoms_in_ωB97X-D3(BJ)_Å": "Ge 0.000 0.000 0.000; Cl 0.142 2.108 0.746; Cl -0.577 -0.952 1.944; C 2.936 0.532 -0.325; N 2.055 -0.272 0.538; C 2.415 -1.700 0.536; H 3.993 0.400 -0.045; H 2.800 0.208 -1.368; H 2.656 1.589 -0.239; H 2.081 0.089 1.489; H 3.469 -1.843 0.822; H 1.762 -2.236 1.236; H 2.261 -2.101 -0.476", "run_times": ["ωB97X-D3(BJ) relaxations of a neutral species, with its vibrations, and its single points in four functionals and with spin–orbit coupling, and its ions at that structure, its Hartree–Fock orbitals and its dipole in small fields, in PySCF (13 atoms): 491 s on 8 vCPUs (AMD EPYC).", "ωB97X-D3(BJ) single points of a neutral and its cation, with the neutral's Hartree–Fock orbitals and G0W0 levels, in PySCF (13 atoms): 166 s on 4 vCPUs (Intel Xeon)."]}